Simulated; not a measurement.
{"formula": "PrMo6S8", "space_group": "R-3", "property": "orbital make-up of the electronic states", "method": {"name": "r²SCAN, with Löwdin's projections of the states", "program": "our DFT code", "known_error": "In our tests on 61 crystals, our DFT code and VASP agreed within 0.05 eV on a centre and 1 point on a share nine times in ten, but another choice of orbitals often changes a share by 10 to 60% of itself, and typically moves a centre by 0.1 eV, or by 0.3 for an early metal's d and 0.7 for a metal's p."}, "notes": ["Our DFT code projects the states on free atoms' orbitals, made orthogonal by Löwdin's method, and our own script averages over energy, so counts and shares are approximate.", "A shell's centre is the mean energy of the middle 80% of its filled states, over all its element's atoms, and its marks are the means around their 10% and 90% points. Its count includes its share of the bonds, so a formally empty shell has one too.", "Energies are from the Fermi level, and states are counted down to −17 eV. A shell may have gaps between its marks, so its centre is a mean and needn't be a level. Weight in a distant band can pull a mark far out, and the centre too.", "Densities of states are of both spins, and are converged to about 5%, except beside narrow peaks and in dips. Those at the Fermi level are averaged over about 0.1 eV, so beside a steep edge they take in its tail.", "The rest of the states lies in shells that aren't named, such as most elements' outer s, or in no orbital, as between the atoms. Most metals' empty p shells aren't projected on, so their neighbours' counts and shares take in part of that weight.", "The d shell of Pr is wide enough to take in part of the neighbours' states, so its weight in the filled states and at the Fermi level can be too high.", "The remaining notes are on the crystal's structure and ground state.", "Pr is calculated as trivalent, with its 4f electrons held in the core, so their moment and levels are left out. Its PAW file is pslibrary's, regenerated with an added f projector that was set by agreement with VASP."], "values": {"filled_shells": {"Pr 5d": {"electrons_per_atom": 1.7, "centre_eV": null, "lower_mark_eV": null, "upper_mark_eV": -0.7}, "Mo 4d": {"electrons_per_atom": 5.2, "centre_eV": -2.62, "lower_mark_eV": -6.9, "upper_mark_eV": -0.5}, "S 3p": {"electrons_per_atom": 4.5, "centre_eV": -3.91, "lower_mark_eV": -5.8, "upper_mark_eV": -1.6}}, "states_at_the_fermi_level_per_eV_per_atom": 0.4, "mean_states_per_eV_per_atom_in_ranges_from_the_fermi_level": {"−1.5 to 0 eV": 0.75, "−0.3 to 0 eV": 0.63, "0 to 0.3 eV": 0.22, "0 to 1.5 eV": 0.11}, "shares_at_the_fermi_level_percent": {"Mo 4d": 68, "S 3p": 25, "Pr 5d": 3, "the rest": 4}, "states_at_the_fermi_level_per_eV_per_atom_of_its_element": {"Pr 5d": 0.16, "Mo 4d": 0.69, "S 3p": 0.19}}, "structure": {"cell": {"a": 9.179, "c": 11.523}, "sites": [["Pr", "3a", 0, 0, 0], ["Mo", "18f", 0.0156, 0.1739, 0.4042], ["S", "6c", 0, 0, 0.2439], ["S", "18f", 0.0025, 0.3761, 0.2507]], "relaxed_in": "r²SCAN", "starting_structure": "a calculated one from the Materials Project"}, "ground_state": {"method": "r²SCAN", "program": "our DFT code", "energy_above_hull_meV_per_atom": 0, "magnetic_order_without_4f_moments": "none"}, "notes_on_the_results": {"notes": ["Part of Pr 5d lies far down, among the s bands, which pull its lower mark down to −12.0 eV, and can pull its centre too, which comes out at −4.40 eV, so neither is given as a value.", "Within 1.5 eV of the Fermi level the density of states, per eV and atom and averaged over about 0.1 eV, is highest (0.95) at −0.60 eV. It stays above half of that from −1.53 to −0.43 eV, which reaches beyond those 1.5 eV. Unaveraged, it is under 0.002, as in a gap or a very light band, from about +0.23 to +1.18 eV.", "The remaining notes are on the crystal's structure and ground state.", "The ground state's Fermi level lies about 0.2 eV below a gap of about 1.0 eV, with 1 hole between them for every 15 atoms."]}, "run_times": {"this_property": ["Our DFT code, r²SCAN single point with density of states (15 atoms, 6×6×6 k-mesh, 10×10×10 k-mesh for the density of states): 34 s on 16 vCPUs (AMD EPYC)."]}}